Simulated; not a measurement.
{"formula": "BiNbO4", "space_group": "Cmc2_1", "property": "large polarons", "method": {"name": "r²SCAN, by Fröhlich's model and Feynman's solution of it, from the band masses, the Born charges and the vibrations at Γ", "program": "dft", "known_error": "In our tests on six simple semiconductors and halides, the electrons' coupling lay within 20% of the value that follows from measurements in five (listed by Devreese, arXiv:cond-mat/0004497) and was half of it in CuCl (whose measured phonon we took from memory), and holes, edges of d or f bands and compounds of Pb, Bi or Po weren't tested."}, "notes": ["The values leave out spin–orbit coupling.", "The remaining notes are on the crystal's structure and ground state.", "With spin–orbit coupling a gap in r²SCAN is usually too narrow, so it needn't be nearer the real one than the gap without."], "caution": "Some of these results are doubtful; see the notes after them.", "values": {"electron_frohlich_coupling": null, "electron_polaron_binding_meV": null, "electron_polaron_mass_m_e": null, "hole_frohlich_coupling": null, "hole_polaron_binding_meV": null, "hole_polaron_mass_m_e": null, "mean_longitudinal_polar_phonon_meV": null}, "structure": {"cell": {"a": 3.915, "b": 15.106, "c": 5.645}, "sites": [["Bi", "4a", 0, 0.1923, 0], ["Nb", "4a", 0, 0.4177, 0.0444], ["O", "4a", 0, 0.0933, 0.582], ["O", "4a", 0, 0.3009, 0.276], ["O", "4a", 0, 0.3241, 0.806], ["O", "4a", 0, 0.4805, 0.3622]], "relaxed_in": "r²SCAN", "starting_structure": "a calculated one from the Open Quantum Materials Database"}, "ground_state": {"method": "r²SCAN", "program": "dft", "energy_above_hull_meV_per_atom": 25, "magnetic_order": "none"}, "notes_on_the_results": {"notes": ["A vibration at Γ is imaginary, at 119i cm⁻¹, so the crystal would distort. That vibration's kinetic energy is 50% O and 49% Nb. The model can't be solved with that vibration. ε∞, which doesn't depend on the vibrations, is 5.90.", "The remaining notes are on the crystal's structure and ground state.", "The crystal lies 25 meV per atom above another structure of this formula, a measured one (COD 1532718) in space group Pnna.", "Without spin–orbit coupling, a wide gap in r²SCAN of an oxide of Bi is typically within about 10% of the measured edge of absorption."]}, "run_times": {"this_property": ["r²SCAN DFPT Γ-point phonons, permittivity and Born charges with their ground state (12 atoms, 48 k-points, 48-point k-mesh for the field's response in a reduced basis): 2.5 min on 16 vCPUs (AMD EPYC).", "r²SCAN single point with band energies, 5 runs (12 atoms, 48 k-points): from 5 s (bands at 7 k-points) to 15 s (bands at 56 k-points) on 4 vCPUs (AMD EPYC), summing to 40 s.", "r²SCAN single point with band energies (12 atoms, 48 k-points, bands at 393 k-points): 19 s on 16 vCPUs (AMD EPYC).", "Together these used 48 vCPU-minutes."]}}